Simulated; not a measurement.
{"formula": "LaYSc", "space_group": "P4/nmm", "property": "plasma frequency and Fermi velocity", "method": {"name": "r²SCAN", "program": "The DFT code and BoltzTraP2 26.3.1", "known_error": "In our tests on 28 metals, its plasma frequencies missed the measured ones by 13% in the median and were mostly too high, most of all in the magnets Fe and FeSn, at 1.7 and 2.6 times the measured."}, "notes": ["BoltzTraP2 interpolated the bands from 420 irreducible k-points. The sums over the Fermi surface are at 300 K, without spin–orbit coupling. The plasma frequency is Drude's, unscreened. All electrons are taken to have one mean free path λ, which isn't calculated. Correlations that make electrons heavier are left out.", "These are the figures of the magnetic order that is given, and can change much with that order."], "caution": "The crystal's structure or ground state is in some doubt; see the notes after the results.", "structure": {"origin_choice": 2, "cell": {"a": 3.781, "c": 13.575}, "sites": [["La", "2c", 0.25, 0.25, 0.0961], ["Y", "2c", 0.25, 0.25, 0.7121], ["Sc", "2c", 0.25, 0.25, 0.4424]], "relaxed_in": "r²SCAN", "starting_structure": "a calculated one from the Alexandria database"}, "values": {"plasma_frequency_eV": 2.59, "rms_fermi_velocity_1e5_m_per_s": 2.42, "resistivity_times_mean_free_path_1e-16_ohm_m2": 20.1, "lowest_plasma_frequency_eV": 1.06, "highest_plasma_frequency_eV": 3.08, "resistivity_times_mean_free_path_along_best_axis_1e-16_ohm_m2": 14.2, "resistivity_times_mean_free_path_along_worst_axis_1e-16_ohm_m2": 115}, "ground_state": {"method": "r²SCAN", "program": "dft", "energy_above_hull_meV_per_atom": 53, "magnetic_order": "antiferromagnetic", "kind_of_order_is_decided_in_this_method": false}, "notes_on_the_results": {"notes": ["The plasma frequency is 3.08 eV in the ab plane and 1.06 along c, with a root mean square of 2.59. On their own k-mesh, these sums have 1.41 states per eV and atom at the Fermi level.", "The resistivity times λ is 14.2 × 10⁻¹⁶ Ω m² in the ab plane and 115 along c, with a harmonic mean of 20.1.", "The remaining notes are on the crystal's structure and ground state.", "The magnetic order is undecided, since the lowest states are too close to rank with confidence. DFT often gives a metal weak moments that the real one lacks, so this one's may not be real."]}, "run_times": {"this_property": ["r²SCAN single point with band energies, 7 runs (12 atoms, 242 k-points, spin-polarised): from 27 s (bands at 36 k-points) to 1.7 min (bands at 320 k-points) on 16 vCPUs (AMD EPYC), summing to 8.4 min.", "BoltzTraP2, band interpolation and Boltzmann transport, 4 runs (12 atoms): from 6 s (30 bands, 77 irreducible k-points) to 9 s (30 bands, 420 irreducible k-points) on 4 vCPUs (Intel Xeon), summing to 30 s.", "Together these used 2.3 vCPU-hours."]}}